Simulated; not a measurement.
{"formula": "GeSiON2", "space_group": "Cm", "property": "orbital make-up of the electronic states", "method": {"name": "r²SCAN, with Löwdin's projections of the states", "program": "our DFT code", "known_error": "In our tests on 61 crystals, our DFT code and VASP agreed within 0.05 eV on a centre and 1 point on a share nine times in ten, but another choice of orbitals often changes a share by 10 to 60% of itself, and typically moves a centre by 0.1 eV, or by 0.3 for an early metal's d and 0.7 for a metal's p."}, "notes": ["Our DFT code projects the states on free atoms' orbitals, made orthogonal by Löwdin's method, and our own script averages over energy, so counts and shares are approximate.", "A shell's centre is the mean energy of the middle 80% of its filled states, over all its element's atoms, and its marks are the means around their 10% and 90% points. Its count includes its share of the bonds, so a formally empty shell has one too.", "What a shell has below the lowest energy that is counted, as in the 2s bands of N, O and F, is left out, so its count can be short.", "Energies are from the valence-band top, and states are counted down to −12 eV, or −17 for Ge 4s. A shell may have gaps between its marks, so its centre is a mean and needn't be a level. Weight in a distant band can pull a mark far out, and the centre too.", "The shares of the highest filled and the lowest empty state are means over any states that are degenerate with them. Those within 0.3 eV can differ, since a flatter band nearby can outweigh that state.", "The remaining notes are on the crystal's structure and ground state.", "The gap in r²SCAN is typically 20 to 30% too narrow, by our tests."], "caution": "Some of these results are doubtful; see the notes after them.", "structure": {"cell": {"a": 5.623, "b": 9.077, "c": 4.987, "beta": 90.49}, "sites": [["Ge", "4b", 0, 0.1781, 0], ["Si", "4b", 0.195, 0.3266, 0.4952], ["O", "2a", 0.1119, 0, 0.9485], ["O", "2a", 0.6585, 0, 0.4212], ["N", "4b", 0.2124, 0.2989, 0.8346], ["N", "4b", 0.4633, 0.2734, 0.354]], "relaxed_in": "r²SCAN", "starting_structure": "a calculated one from the Materials Project"}, "values": {"filled_shells": {"Ge 4s": {"electrons_per_atom": 0.7, "centre_eV": -9.4, "lower_mark_eV": -16.1, "upper_mark_eV": -5.5}, "Ge 4p": {"electrons_per_atom": 1.1, "centre_eV": -4.5, "lower_mark_eV": -7.0, "upper_mark_eV": -2.2}, "Si 3p": {"electrons_per_atom": 1.0, "centre_eV": -4.96, "lower_mark_eV": -7.8, "upper_mark_eV": -2.1}, "O 2p": {"electrons_per_atom": 5.1, "centre_eV": -3.42, "lower_mark_eV": -7.7, "upper_mark_eV": -1.3}, "N 2p": {"electrons_per_atom": 4.5, "centre_eV": -3.24, "lower_mark_eV": -7.4, "upper_mark_eV": -0.5}}, "shares_within_0.3_eV_of_the_valence_band_top_percent": {"N 2p": 83, "O 2p": 13, "Si 3p": 1, "Ge 4p": 1, "the rest": 3}, "shares_within_0.3_eV_of_the_conduction_band_bottom_percent": {"Ge 4s": 39, "N 2p": 7, "O 2p": 4, "Ge 4p": 4, "Si 3p": 2, "the rest": 43}, "shares_of_the_highest_filled_state_percent": {"N 2p": 82, "O 2p": 14, "Ge 4p": 1, "the rest": 3}, "shares_of_the_lowest_empty_state_percent": {"Ge 4s": 41, "N 2p": 6, "O 2p": 4, "Ge 4p": 2, "Si 3p": 1, "the rest": 46}}, "ground_state": {"method": "r²SCAN", "program": "our DFT code", "energy_above_hull_meV_per_atom": 51, "magnetic_order": "none"}, "notes_on_the_results": {"notes": ["The rest of the states lies in shells that aren't named, such as most elements' outer s, or in no orbital, as between the atoms. At the conduction-band bottom it is so large that the named shells are a poor description."]}, "run_times": {"this_property": ["Our DFT code, r²SCAN single point with density of states (10 atoms, 180 k-points, 1,584-point k-mesh for the density of states): 29 s on 16 vCPUs (AMD EPYC)."]}}